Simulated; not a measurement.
{"formula": "BaCuSn2", "space_group": "Cmcm", "property": "plasma frequency and Fermi velocity", "method": {"name": "r²SCAN", "program": "The DFT code and BoltzTraP2 26.3.1", "known_error": "In our tests on 28 metals, its plasma frequencies missed the measured ones by 13% in the median and were mostly too high, most of all in the magnets Fe and FeSn, at 1.7 and 2.6 times the measured."}, "notes": ["BoltzTraP2 interpolated the bands from 2940 irreducible k-points. The sums over the Fermi surface are at 300 K, without spin–orbit coupling. The plasma frequency is Drude's, unscreened. All electrons are taken to have one mean free path λ, which isn't calculated. Correlations that make electrons heavier are left out."], "values": {"plasma_frequency_eV": 4.07, "rms_fermi_velocity_1e5_m_per_s": 6.49, "resistivity_times_mean_free_path_1e-16_ohm_m2": 20.6, "lowest_plasma_frequency_eV": 2.64, "highest_plasma_frequency_eV": 4.78, "resistivity_times_mean_free_path_along_best_axis_1e-16_ohm_m2": 15.3, "resistivity_times_mean_free_path_along_worst_axis_1e-16_ohm_m2": 42.9}, "structure": {"cell": {"a": 4.833, "b": 19.423, "c": 4.673}, "sites": [["Ba", "4c", 0, 0.109, 0.25], ["Cu", "4c", 0, 0.3204, 0.25], ["Sn", "4c", 0, 0.4568, 0.25], ["Sn", "4c", 0, 0.7491, 0.25]], "relaxed_in": "r²SCAN", "starting_structure": "a calculated one from the Materials Project"}, "ground_state": {"method": "r²SCAN", "program": "dft", "energy_above_hull_meV_per_atom": 25, "magnetic_order": "none"}, "notes_on_the_results": {"notes": ["The plasma frequency is 4.78 eV along c, 4.45 along a and 2.64 along b, with a root mean square of 4.07.", "The resistivity times λ is 15.3 × 10⁻¹⁶ Ω m² along c, 17.5 along a and 42.9 along b, with a harmonic mean of 20.6."]}, "run_times": {"this_property": ["r²SCAN single point with band energies (8 atoms, 196 k-points, bands at 66 k-points): 29 s on 4 vCPUs (AMD EPYC).", "r²SCAN single point with band energies, 9 runs (8 atoms, 196 k-points): from 13 s (bands at 176 k-points) to 51 s (bands at 1,470 k-points) on 16 vCPUs (AMD EPYC), summing to 3.9 min.", "BoltzTraP2, band interpolation and Boltzmann transport, 5 runs (8 atoms, 5 bands): from 5 s (66 irreducible k-points) to 69 s (2,940 irreducible k-points) on 4 vCPUs (AMD EPYC), summing to 96 s.", "Together these used 70 vCPU-minutes."]}}